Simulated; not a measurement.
{"formula": "Zr3Ni2Ga6", "space_group": "Pmmn", "property": "relaxed structure and formation energy", "method": {"name": "r²SCAN", "program": "dft", "known_error": "On magnetic metals in our tests, it missed measured formation enthalpies by 0.08 eV per atom and volumes by 2% on average. Its competing phases and elements may have used any of our builds. Put on one zero, their energies agreed within 0.13 meV per atom in nine of ten, but about one magnetic run in fifty ended in another state."}, "notes": ["A learned potential took the relaxation's first steps, and DFT finished it. No distortion of lower symmetry was looked for, except any that an order of spins or orbitals brings, so the crystal may be unstable against one.", "The hull is built from a list of measured and predicted phases of these elements, in the same method. Most of those were relaxed by a learned potential and then loosely by DFT, which in a few left the potential's cell as it was.", "In our tests the cohesive energies of 22 transition metals missed by 0.4 eV per atom on average, and a compound carries its elements' errors in proportion.", "The states at the Fermi level are averaged over about 0.1 eV.", "A label such as Zr1 counts that element's sites, in the structure's order.", "The formation energy is relative to ω-Zr (lower in r²SCAN than its usual form), ferromagnetic fcc Ni and α-Ga.", "Our list of phases has no other structure of this formula, so none was compared."], "caution": "Some of these results are doubtful; see the notes after them.", "values": {"formation_energy_eV_per_atom": -0.578, "energy_above_hull_meV_per_atom": 63, "cohesive_energy_eV_per_atom": 4.52, "band_gap_eV": 0.0, "states_at_fermi_level_per_eV_per_atom": 0.38, "unenhanced_sommerfeld_coefficient_mJ_per_K2_per_mol_of_atoms": 0.89, "density_g_per_cm3": 7.62, "volume_Å3_per_atom": 16.03, "magnetic_order": "antiferromagnetic", "kind_of_order_is_decided_in_this_method": false, "net_moment_μB_per_formula_unit": 0.0, "dimensions_of_bonding": 3, "is_polar": false, "nearest_neighbours_Å": {"Ni–Ga": 2.42, "Ga–Ga": 2.57, "Zr–Ga": 2.72}, "neighbours": {"Zr1": "7 Ga at 2.72 to 2.97 Å, 4 Ni at 3.11 Å and 4 Zr at 3.38 Å", "Zr2": "9 Ga at 2.80 to 3.02 Å, 2 Ni at 3.02 Å and 4 Zr (2 at 3.38 and 2 at 3.55 Å)", "Ni": "6 Ga (2 at 2.42, 2 at 2.59 and 2 at 2.70 Å), 2 Ni at 2.68 Å and 4 Zr (2 at 3.02 and 2 at 3.11 Å) [icosahedron]", "Ga1": "4 Ni at 2.70 Å, 3 Zr (1 at 2.72 and 2 at 3.01 Å) and 8 Ga (2 at 2.77, 2 at 3.04 and 4 at 3.27 Å)", "Ga2": "4 Ni at 2.59 Å, 4 Zr (2 at 2.87 and 2 at 2.97 Å) and 4 Ga (2 at 2.91 and 2 at 3.04 Å) [distorted icosahedron]", "Ga3": "2 Ni at 2.42 Å, 6 Ga (2 at 2.57 and 4 at 2.91 to 3.27 Å) and 4 Zr (1 at 2.73, 2 at 2.91 and 1 at 3.02 Å) [distorted icosahedron]", "Ga4": "5 Ga (3 at 2.57, 1 at 2.77 and 1 at 2.79 Å) and 5 Zr (1 at 2.77, 2 at 2.80 and 2 at 2.85 Å)"}, "lowest_mixture_of_other_formulas": [{"formula": "ZrNiGa2", "space_group": "Cmcm", "share_of_atoms": 0.727, "formation_energy_eV_per_atom": -0.641, "structure_is_from": "Alexandria"}, {"formula": "ZrGa2", "space_group": "Imma", "share_of_atoms": 0.273, "formation_energy_eV_per_atom": -0.642, "structure_is_from": "our own calculations"}], "energy_above_that_mixture_meV_per_atom": 63}, "structure": {"origin_choice": 2, "cell": {"a": 5.359, "b": 8.621, "c": 7.634}, "sites": [["Zr", "2a", 0.25, 0.25, 0.2345], ["Zr", "4e", 0.25, 0.5343, 0.648], ["Ni", "4c", 0, 0, 0], ["Ga", "2a", 0.25, 0.25, 0.8777], ["Ga", "2b", 0.25, 0.75, 0.9345], ["Ga", "4e", 0.25, 0.5658, 0.2534], ["Ga", "4f", 0.0106, 0.25, 0.556]], "relaxed_in": "r²SCAN", "before_relaxation": {"source": "a guess, made by putting other elements into another crystal's structure, and relaxing or resizing it with learned potentials", "space_group": "Pmmn", "origin_choice": 2, "cell": {"a": 5.346, "b": 8.615, "c": 7.636}, "sites": [["Zr", "2a", 0.25, 0.25, 0.2334], ["Zr", "4e", 0.25, 0.5348, 0.6482], ["Ni", "4c", 0, 0, 0], ["Ga", "2a", 0.25, 0.25, 0.8764], ["Ga", "2b", 0.25, 0.75, 0.9367], ["Ga", "4e", 0.25, 0.5661, 0.2528], ["Ga", "4f", 0.0108, 0.25, 0.5558]]}}, "notes_on_the_results": {"notes": ["The ZrGa₂ in the mixture lies 26 meV per atom below a measured form, which is in space group Cmmm (COD 1522709).", "The relaxed crystal is itself among the listed phases, one built by analogy with a form of Zr₃Mn₂Ga₆.", "The magnetic order is undecided, since the lowest states are too close to rank with confidence. DFT often gives a metal weak moments that the real one lacks, so this one's may not be real."]}, "run_times": {"relaxation_and_ground_state": ["The learned potential PET-OMat, first guess at the structure, which DFT may not use (22 atoms): 11 s on 4 vCPUs (AMD EPYC).", "r²SCAN single point, 2 runs (22 atoms): 23 s (90 k-points, light settings) and 52 s (24 k-points, spin-polarised) on 4 vCPUs (Intel Xeon).", "r²SCAN single point, 26 runs (spin-polarised): from 19 s (22 atoms, 96 k-points, light settings) to 4.9 min (44 atoms, 45 k-points, light settings) on 16 vCPUs, summing to 33 min.", "r²SCAN relaxation (22 atoms, 120 k-points, spin-polarised, 5 steps): 18 s on 16 vCPUs (AMD EPYC).", "r²SCAN single point with band energies (22 atoms, 240 k-points, bands at 195 k-points, spin-polarised): 2.1 min on 16 vCPUs (Intel Xeon).", "Together these used 9.6 vCPU-hours."]}}